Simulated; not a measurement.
{"formula": "Rb2Gd2Te3S", "space_group": "P3m1", "property": "refractive index and optical absorption", "method": {"name": "r²SCAN+rVV10 by independent particles, moved to HSE06's gap, without excitons, local fields, phonons or spin–orbit coupling", "program": "dft", "known_error": "We have no test on magnets, and in our tests on 54 other crystals with direct gaps over 1.2 eV, it missed the refractive index measured below the gap by 3% on average."}, "notes": ["In a magnet one shift for all transitions is crude, and those within an ion's own shell, which colour many such crystals, are missing. If p, d or f levels of Te form a band edge, spin–orbit coupling mixes them, which can brighten a weak or forbidden transition, though not one that parity forbids, and can shrink the spread between polarisations. r²SCAN+rVV10 misplaces the f levels of Gd, so the transitions from or to them are unreliable.", "The onsets share the error of HSE06's gap. In our tests on 150 semiconductors to which it gave 1 to 4 eV, HSE06 missed the measured gap by 0.3 eV on average, and was up to about 1 eV too narrow in ionic ones.", "The remaining notes are on the crystal's structure and ground state.", "The gap in r²SCAN+rVV10 is typically 20 to 30% too narrow, by our tests.", "With spin–orbit coupling a gap in r²SCAN+rVV10 is usually too narrow, so it needn't be nearer the real one than the gap without.", "r²SCAN+rVV10 can choose the wrong magnetic order, or give one to a crystal that really has none."], "caution": "Some of these results are doubtful; see the notes after them.", "structure": {"cell": {"a": 4.394, "c": 16.581}, "sites": [["Rb", "1a", 0, 0, 0], ["Rb", "1b", "1/3", "2/3", 0.4789], ["Gd", "1c", "2/3", "1/3", 0.2176], ["Gd", "1c", "2/3", "1/3", 0.7397], ["Te", "1a", 0, 0, 0.3262], ["Te", "1a", 0, 0, 0.6329], ["Te", "1b", "1/3", "2/3", 0.8469], ["S", "1b", "1/3", "2/3", 0.1374]], "relaxed_in": "r²SCAN+rVV10", "starting_structure": "a calculated one from the Open Quantum Materials Database"}, "values": {"refractive_index_at_long_wavelengths": 2.46, "electronic_permittivity": 6.04, "refractive_index_at_589_nm": 2.79, "refractive_index_at_589_nm_by_polarisation": {"across c": 2.89, "along c": 2.57}, "birefringence_at_long_wavelengths": 0.148, "birefringence_at_589_nm": 0.332, "abbe_number": null, "onset_of_direct_absorption_at_1_per_μm_eV": 2.38, "onset_above_band_gap_eV": 0.55, "onset_of_direct_absorption_at_10_per_μm_eV": 2.67, "direct_absorption_at_589_nm_per_μm": 0.38, "efficiency_of_an_ideal_solar_cell_0.5_μm_thick_by_direct_absorption_percent": 15.4}, "ground_state": {"method": "r²SCAN+rVV10", "program": "dft", "energy_above_hull_meV_per_atom": 30, "magnetic_order": "antiferromagnetic", "kind_of_order_is_decided_in_this_method": false}, "notes_on_the_results": {"notes": ["Every transition is moved up by 0.33 eV, which makes the least direct gap 1.82 eV, as in HSE06. That is also its band gap.", "The transition across r²SCAN+rVV10's least direct gap is weak: its Kane energy 2|p|²/m is 0.16 eV, as a mean over polarisations (0.24 across c and 0.00 along c). That is summed over the 2 transitions within about 0.03 eV of the lowest. The first transition at that point whose mean Kane energy is 1 eV or more lies 0.80 eV higher.", "Direct absorption that is under 1 per μm, but can still matter in a thick piece, begins at the least direct gap of 1.82 eV.", "Some polarisation reaches 1 per μm at 2.09 eV, and at 2.67 eV all of them do, a spread of 0.58 eV. By axis, it is first reached at 2.29 eV across c and 2.67 eV along c.", "Up to 9 eV, the mean ε₂, smoothed by 0.1 eV, has peaks of 7.5 at 3.3 eV and 7.8 at 6.3 eV.", "Light of 589 nm lies above the direct gap, so the index there is the real part of a complex one, which we haven't tested and which can change fast with the wavelength. The mean index rises by 0.4502 from 656 to 486 nm, for an Abbe number of 4.0, which doesn't count, since the crystal absorbs at or near those wavelengths.", "Sunlight (AM1.5G) offers 19.0 mA/cm² above the band gap of 1.82 eV, of which a film 500 nm thick on a mirror, with no reflection at its front, absorbs 11.1. With only the radiative loss of a perfect absorber with that gap, a film's efficiency would be 15.4%.", "The order of its spins splits polarisations that the given structure makes alike, so the spread of the onsets is unsure, and the birefringence may owe something to that order.", "Spin–orbit coupling, which is left out, narrows the band gap by an estimated 0.26 eV, and may move the onsets by as much. The absorption at 589 nm could then be much stronger.", "The remaining notes are on the crystal's structure and ground state.", "The magnetic order is undecided, since the lowest states are too close to rank with confidence.", "The gap depends on the order: in r²SCAN+rVV10 and on the same k-points, another state, with a net moment of 7.0 μB per formula unit, has a gap that is 0.28 eV narrower."]}, "run_times": {"this_property": ["HSE06 single point with band energies (16 atoms, 18 k-points, bands at 9 k-points, spin-polarised): 6.3 min on 16 vCPUs (Intel Xeon).", "PBEsol+U single point (16 atoms, 6 k-points, spin-polarised): 17 s on 4 vCPUs (Intel Xeon).", "HSE06 single point (16 atoms, 18 k-points, spin-polarised): 81 s on 16 vCPUs (Intel Xeon).", "r²SCAN+rVV10 single point with independent-particle optics (16 atoms, 144 k-points, 251 bands, k·p interpolation between the k-points, spin-polarised): 6.3 min on 16 vCPUs (Intel Xeon).", "r²SCAN+rVV10 single point with independent-particle optics (16 atoms, 144 k-points, 1 k-point for the optics, 75 empty bands, spin-polarised): 7.2 min on 16 vCPUs (Intel Xeon).", "Together these used 5.7 vCPU-hours."]}}